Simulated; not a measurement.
{"formula": "Li2HfO3", "space_group": "C2/c", "property": "point defect", "of": {"defect": "Li vacancy", "site": ["Li", "4e", 0, 0.9249, 0.25]}, "method": {"name": "HSE06 supercell at one k-point, with the atoms held where r²SCAN left them after a search in PBEsol, and corrected for its size", "program": "VASP 6.6.1, with our DFT code for the band gap and the permittivities, and pydefect 0.10.1 for the correction", "known_error": "This sort of defect wasn't checked systematically, but donors' levels deeper than 0.1 eV were 0.3 eV from measured ones on average, and anion vacancies' 0.5 eV; it binds localised holes less deeply than our study in r²SCAN, by up to 2 eV in the widest gaps."}, "notes": ["Only the nearest neighbours are listed, so longer bonds may be left out.", "The remaining notes are on the crystal's structure and ground state.", "The gap in r²SCAN is typically 20 to 30% too narrow, by our tests."], "caution": "Some of these results are doubtful; see the notes after them.", "values": {"host_band_gap_eV": 6.02, "stable_charges": [3, 2, -1], "further_charges_may_be_stable": true, "transition_levels": [{"charges": "+3/+2", "above_valence_band_eV": 0.53, "below_conduction_band_eV": 5.49}, {"charges": "+2/-1", "above_valence_band_eV": 0.75, "below_conduction_band_eV": 5.26}]}, "structure": {"cell": {"a": 5.363, "b": 8.967, "c": 5.359, "beta": 112.29}, "sites": [["Li", "4e", 0, 0.2407, 0.25], ["Li", "4e", 0, 0.9249, 0.25], ["Hf", "4e", 0, 0.5913, 0.25], ["O", "4c", 0.25, 0.25, 0], ["O", "8f", 0.2298, 0.4243, 0.5135]], "relaxed_in": "r²SCAN", "starting_structure": "a calculated one from the Materials Cloud three-dimensional crystals database, as copied in the data set Massive Atomic Diversity"}, "ground_state": {"method": "r²SCAN", "program": "our DFT code", "energy_above_hull_meV_per_atom": 0, "magnetic_order": "none"}, "notes_on_the_results": {"notes": ["Charges from +3 to −1 were calculated, in a supercell of 96 atoms whose images lie 10.7 Å apart. There, at one mean-value k-point, away from Γ, VASP relaxed 18 defect structures with PBEsol, and then, with r²SCAN, the best at each charge that the defect held. A relaxation stops, often at its first step in the second functional, once it is predicted to gain under 4 meV more in the first or 8 meV in the second, and that gain is counted. One that runs out of steps may have up to 50 meV left. The size correction (after Kumagai and Oba) uses a static permittivity of 19 to 47 by axis. Of two sites it is on the one that is lowest at a charge of −1, by 0.06 eV in PBEsol. Its other charges were started only there, and on another site its levels may differ.", "VASP then ran HSE06 on five of the defect's structures and on the perfect cell, with the atoms held. Those are the states that were stable in r²SCAN or might become so, and the hybrid hasn't tested any other charge. The valence-band top is the perfect cell's highest level, moved by r²SCAN's step from its k-point to the true top, and the gap of 6.0 eV is HSE06's by our DFT code. These values leave out spin–orbit coupling, which narrows the ground state's gap by 0.02 eV.", "As the Fermi level rises through the gap, the defect's charge goes from +3 to +2, then −1. (+3/+2) lies 0.53 eV above the valence-band top and 5.49 eV below the conduction-band bottom. (+2/−1) lies 0.75 eV above the valence-band top and 5.26 eV below the conduction-band bottom. It takes more than one electron at once (negative U), and there the charge +1 lies 0.40 eV higher and 0 lies 0.08 eV higher.", "Counting from the valence-band top, the study from r²SCAN's energies, in the same gap, has (+3/0) unsettled at 0.44 eV; (0/−1) at 1.14 eV. That study's energy at a charge of 0 isn't plain r²SCAN's, whose self-interaction tends to spread a carrier. The trapped hole's energy is taken from its orbital, as calculated in the same structure without that carrier.", "At a charge of −1, its 6 nearest O (at first 2.03 to 2.38 Å away) move about 0.1 Å outwards. At a charge of +2, with one unpaired electron and 93% of the atoms' spin on two O, one O atom nearby moves 1.0 Å, and then has 1 O at 1.34 Å, while one other O atom moves 1.0 Å towards the site. At a charge of +3, one O atom nearby moves 1.8 Å, into the empty site, and then has 2 O at 1.48 Å.", "At a charge of +3, HSE06 leaves a force of 1.3 eV/Å, net of any in the perfect cell, on an atom, so that state might gain up to some tenths of an eV by relaxing. With self-interaction taken out, the study in r²SCAN traps a hole 1.14 eV from the valence-band top, at a charge of 0. Methods can differ by half an eV or more on such a carrier, even on one structure.", "The study in r²SCAN has these doubts, which the hybrid hasn't tested. With the Fermi level at the valence-band top, Hf on Li's site and a distant vacancy of Hf together cost 3.2 eV less, so there this vacancy may turn into such a pair.", "In the study in r²SCAN, the last hole at a charge of +3 is bound hardly more deeply, if at all, than one that traps itself in the perfect crystal, which gains 0.77 eV with its self-interaction avoided. So it may belong or pass to the host, and that charge may not be stable. HSE06 often makes so wide a gap too narrow, by a few tenths of an eV or, in the widest, by over 2 eV, so levels may lie further from one edge or both than is given, and one just inside the true gap may be missed."]}, "run_times": {"this_property": ["Our DFT code, r²SCAN single point (12 atoms, 84 k-points): 6 s on 4 vCPUs (Intel Xeon 6975P-C).", "Our DFT code, HSE06 single point with band energies (12 atoms, 60 k-points, bands at 3 k-points): 42 s on 16 vCPUs (Intel Xeon).", "Our DFT code, r²SCAN single point with band energies (12 atoms, 180 k-points, bands at 4 k-points): 26 s on 4 vCPUs (Intel Xeon 6975P-C).", "Our DFT code, r²SCAN DFPT Γ-point phonons, permittivity and Born charges with their ground state (12 atoms, 84 k-points, further k-points of its own for the field's response): 33 s on 4 vCPUs (AMD EPYC 9R45).", "pydefect, finite-size charge corrections, 31 runs: 1 to 5 s each on 4 vCPUs, summing to 97 s.", "Its runs, timed or not, include those on the perfect crystal, and the semilocal search for the defect's structures."]}}